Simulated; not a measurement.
{"formula": "La5Au2", "space_group": "C2/c", "property": "Bader charges", "method": {"name": "r²SCAN, with Bader's analysis of the density", "program": "our DFT code", "known_error": "In our tests on over 100 crystals, our DFT code's and VASP's mean charges of an element differed by 0.01 e in the median, and by about 0.3 e at most, in perchlorates, where our DFT code's match a calculation with all the electrons."}, "notes": ["Sites are numbered by element in the order of the structure's list, and are given only where an element's atoms differ by 0.05 e or more.", "A Bader charge is not an oxidation state: in a salt it's usually smaller, and in an alloy it also counts how the atoms share the space.", "Our own script averages the atoms' charges, and gives any maximum of the density on a bond between two like atoms of a non-metal or metalloid to those atoms.", "Electrons between the atoms, as in an electride, count as an atom's unless the density has a maximum there.", "The values leave out spin–orbit coupling."], "values": {"mean_charges_e": {"La": 0.86, "Au": -2.16}, "charges_of_unlike_sites_e": {"La1": 1.08, "La2": 0.86, "La3": 0.76}, "mean_basin_volumes_Å3": {"La": 31.2, "Au": 37.5}}, "structure": {"cell": {"a": 17.91, "b": 7.053, "c": 7.352, "beta": 95.74}, "sites": [["La", "4e", 0, 0.0633, 0.25], ["La", "8f", 0.0909, 0.3883, 0.9485], ["La", "8f", 0.2227, 0.0617, 0.3075], ["Au", "8f", 0.112, 0.1985, 0.5716]], "relaxed_in": "r²SCAN", "starting_structure": "a calculated one from the Alexandria database"}, "ground_state": {"method": "r²SCAN", "program": "our DFT code", "energy_above_hull_meV_per_atom": 24, "magnetic_order": "none"}, "run_times": {"this_property": ["Our DFT code, r²SCAN single point with Bader charges (14 atoms, 192 k-points): 25 s on 16 vCPUs (AMD EPYC)."]}}